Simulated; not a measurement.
{"formula": "Y6MgZn", "space_group": "I4/mmm", "property": "a calculation that gave no result", "of": {"calculation": "the spins' linear response", "settings": {"transition": "Néel", "functional": "r2SCAN"}}, "method": {"name": "the spins' linear response, for the crystal as relaxed in r²SCAN", "program": "dft"}, "notes": ["The remaining notes are on the crystal's structure and ground state.", "r²SCAN can give a metal moments that are too large, or that the real one lacks, and can choose the wrong order."], "structure": {"cell": {"a": 5.216, "c": 17.226}, "sites": [["Y", "4e", 0, 0, 0.2489], ["Y", "8g", 0, 0.5, 0.1084], ["Mg", "2a", 0, 0, 0], ["Zn", "2b", 0, 0, 0.5]], "relaxed_in": "r²SCAN", "starting_structure": "a calculated one from the Alexandria database"}, "ground_state": {"method": "r²SCAN", "program": "dft", "energy_above_hull_meV_per_atom": 55, "magnetic_order": "antiferromagnetic"}, "notes_on_the_results": {"notes": ["The calculation in r²SCAN gave no ordering temperature. The response couldn't be completed, as happens where a moment dies on the finer mesh or the state is unstable, so there are no values."]}, "run_times": {"this_calculation": ["r²SCAN single point (8 atoms, 75 k-points, spin-polarised, light settings): 20 s on 4 vCPUs (AMD EPYC).", "r²SCAN single point with exchange couplings, stopped by an error (8 atoms, 512 k-points, spin-polarised): 71 s on 16 vCPUs (AMD EPYC).", "Together these used 20 vCPU-minutes."]}}